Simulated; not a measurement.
{"formula": "PbS", "space_group": "Fm-3m", "property": "point defect", "of": {"defect": "interstitial S"}, "method": {"name": "HSE06 supercell at one k-point, with the atoms relaxed from where r²SCAN+rVV10 left them after a search in PBEsol, and corrected for its size, with r²SCAN+rVV10's changes of energy in a larger supercell of 128 atoms", "program": "VASP 6.6.1, with our DFT code for the band gap and the permittivities, and pydefect 0.10.1 for the correction", "known_error": "This sort of defect wasn't checked systematically, but donors' levels deeper than 0.1 eV were 0.3 eV from measured ones on average, and anion vacancies' 0.5 eV; those tests had no larger supercell and no relaxation in the hybrid."}, "notes": ["Charges from 0 to −2 were calculated, in a supercell of 54 atoms whose images lie 12.6 Å apart. There, at one mean-value k-point, away from Γ, VASP relaxed seven defect structures with PBEsol, and then, with r²SCAN+rVV10, the best at each charge that the defect held. A relaxation stops, often at its first step in the second functional, once it is predicted to gain under 4 meV more in the first or 8 meV in the second, and that gain is counted. One that runs out of steps may have up to 50 meV left. The size correction (after Kumagai and Oba) uses a static permittivity of over 200.", "Only the nearest neighbours are listed, so longer bonds may be left out.", "The remaining notes are on the crystal's structure and ground state.", "The ground state's two gaps alone don't show whether spin–orbit coupling has inverted the bands.", "Without spin–orbit coupling, the gap in r²SCAN+rVV10 of a compound of Pb, Bi or Po can be far wider than the real one, as it is in PbTe and Bi₂Te₃.", "With spin–orbit coupling a gap in r²SCAN+rVV10 is usually too narrow, unless the bands are inverted, so it needn't be nearer the real one than the gap without."], "caution": "Some of these results are doubtful; see the notes after them.", "structure": {"cell": {"a": 5.941}, "sites": [["Pb", "4a", 0, 0, 0], ["S", "4b", 0.5, 0.5, 0.5]], "relaxed_in": "r²SCAN+rVV10", "starting_structure": "a measured one from the Crystallography Open Database"}, "values": {"host_band_gap_eV": 0.81, "stable_charges": [0], "further_charges_may_be_stable": true, "transition_levels": []}, "ground_state": {"method": "r²SCAN+rVV10", "program": "our DFT code", "energy_above_hull_meV_per_atom": 0, "magnetic_order": "none"}, "notes_on_the_results": {"notes": ["VASP then relaxed the perfect cell and two of the defect's structures in HSE06, on the same lattice but without dispersion forces. The perfect cell's atoms hardly moved. The valence-band top is the perfect cell's highest level, moved by r²SCAN's step from its k-point to the true top, and the gap of 0.8 eV is HSE06's by our DFT code. These values leave out spin–orbit coupling, which narrows the ground state's gap by 0.48 eV.", "With r²SCAN+rVV10, VASP also relaxed the states that are stable or nearly so in a larger supercell, of 128 atoms whose images lie 16.8 Å apart, and corrected them likewise. That changed their energies by +0.25 eV at 0 and +0.05 eV at −2. HSE06 wasn't run in that cell, and its energies at those charges are given the same changes.", "The defect is neutral at every Fermi level, with no level found in the gap. No positive state was found to be stable in the gap. No negative state was found to be stable in the gap (though the crossing (0/−2) lies only 0.13 eV inside the conduction band).", "Counting from the valence-band top, the study from r²SCAN+rVV10's energies, in the same gap, has no level in the gap.", "At a charge of 0, it has 1 S at 2.01 Å, and one S atom has moved 0.9 Å away from it.", "At a charge of −2 it can rearrange, but the best such structure that was found misses being stable by 0.26 eV where it comes nearest: it has 4 Pb at 2.67 Å and 4 S at 3.00 Å.", "The defect's own relaxation in HSE06 gained 0.02 eV at 0 and 0.01 eV at −2.", "No run was made at a positive charge, since the search stops where PBEsol shows no level of the defect's own for more holes, so such a state isn't ruled out. Not every starting structure settled in the search for a distortion that traps a hole at a charge of −2, so a lower state at a charge of −1 may have been missed."]}, "run_times": {"this_property": ["Our DFT code, r²SCAN single point, 2 runs (2 atoms): 3 s (6×6×6 k-mesh) and 3 s (9×9×9 k-mesh) on 4 vCPUs.", "Our DFT code, r²SCAN single point with band energies, 3 runs (2 atoms): from 2 s (432 k-points, bands at 12 k-points) to 4 s (7×7×7 k-mesh, bands at 4 k-points) on 4 vCPUs (AMD EPYC), summing to 10 s.", "Our DFT code, HSE06 single point with band energies (2 atoms, 7×7×7 k-mesh, bands at 1 k-point): 10 s on 16 vCPUs (AMD EPYC).", "Our DFT code, r²SCAN DFPT Γ-point phonons, permittivity and Born charges with their ground state (2 atoms, 9×9×9 k-mesh, 9×9×9 k-mesh for the density and further k-points of its own for the field's response): 24 s on 4 vCPUs (AMD EPYC).", "Our DFT code, r²SCAN DFPT Γ-point phonons with their ground state (2 atoms, 14×14×14 k-mesh): 8 s on 16 vCPUs (AMD EPYC).", "pydefect, finite-size charge corrections, 6 runs: 1 to 3 s each on 4 vCPUs, summing to 12 s.", "Its runs, timed or not, include those on the perfect crystal, and the semilocal search for the defect's structures."]}}